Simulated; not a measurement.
{"formula": "BiNbO4", "space_group": "C2/c", "property": "elastic stiffness", "method": {"name": "r²SCAN, from the stresses under small strains with the atoms relaxed, at 0 K", "program": "dft", "known_error": "In our tests of r²SCAN on semiconductors and insulators without moments, the bulk modulus was typically 6% from the measured one (167 crystals), and the shear modulus 4%, mostly too high (57)."}, "notes": ["The values leave out spin–orbit coupling.", "The remaining notes are on the crystal's structure and ground state.", "With spin–orbit coupling a gap in r²SCAN is usually too narrow, so it needn't be nearer the real one than the gap without."], "caution": "Some of these results are doubtful; see the notes after them.", "structure": {"cell": {"a": 5.886, "b": 12.824, "c": 5.3, "beta": 111.46}, "sites": [["Bi", "4e", 0, 0.1684, 0.25], ["Nb", "4e", 0, 0.4293, 0.25], ["O", "8f", 0.1922, 0.4546, 0.6443], ["O", "8f", 0.2369, 0.3234, 0.2764]], "relaxed_in": "r²SCAN", "starting_structure": "a calculated one from the Alexandria database"}, "values": {"bulk_modulus_GPa": null, "shear_modulus_GPa": null, "young_modulus_GPa": null, "poisson_ratio": null, "elastically_stable": null, "elastic_constants_GPa": null, "density_g_per_cm3": 6.53}, "measured": ["Measured on BiNbO4 (phase not stated): density 7.297 g/cm³ (from XRD lattice parameters)."], "ground_state": {"method": "r²SCAN", "program": "dft", "energy_above_hull_meV_per_atom": 138, "magnetic_order": "none"}, "notes_on_the_results": {"notes": ["A strain of about 1% moves atoms by up to 0.63 Å, and that cell ends about 16 meV per atom below the relaxed crystal. So the crystal is unstable, or only a small barrier keeps it from a lower structure, and there are no reliable elastic constants. Atoms of the site O2, counting that element's sites in the structure's order, move furthest, one of them roughly along [212], under the strain ε₂ = +1%, ε₄ = −1.5% (x along a and y in the plane of a and b).", "A linear fit to the stresses all the same gives, in GPa, C₁₁ = 90.5, C₁₂ = 61.9, C₁₃ = 53.6, C₂₂ = 131, C₂₃ = 63.7, C₃₃ = 101, C₄₄ = −145, C₅₅ = 34.6, C₆₆ = −201, C₁₅ = 23.9, C₂₅ = 7.5, C₃₅ = 37.1, C₄₆ = −192 (atoms relaxed under strains of about 1%, x along a and y in the plane of a and b). By those the crystal would be mechanically unstable, but such a fit can't show that it is. These numbers may be far off, and don't count as results.", "That fit includes the lower structure's stress, so its numbers aren't this crystal's.", "The remaining notes are on the crystal's structure and ground state.", "The crystal lies 138 meV per atom above another structure of this formula, a measured one (COD 1532718) in space group Pnna.", "Without spin–orbit coupling, a wide gap in r²SCAN of an oxide of Bi is typically within about 10% of the measured edge of absorption."]}, "run_times": {"this_property": ["r²SCAN relaxation in a fixed cell for the elastic constants, 8 runs (12 atoms, 120 k-points): from 13 s (8 steps) to 63 s (11 steps) on 16 vCPUs (Intel Xeon), summing to 4.7 min."]}}